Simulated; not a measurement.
{"formula": "BaSiTe3", "space_group": "P-1", "property": "electronic permittivity and Born charges", "method": {"name": "HSE06 perturbation theory, with the ions held, on the structure from r²SCAN+rVV10", "program": "dft", "known_error": "In our tests of HSE06 on 19 crystals without moments, the electronic permittivity was typically 2% from the measured one, and at worst 35% too low."}, "notes": ["The indices and the reflectance, at normal incidence, hold well below the gap and above the vibrations, and the polarisability is by Clausius and Mossotti's relation. A single permittivity is a mean over directions, and the single index and the reflectance follow from the mean electronic permittivity. The principal indices are listed lowest first, and the birefringence is their spread.", "Tensors have x along a and y in the plane of a and b, and a Born tensor is that of the atom at its site's listed position, with a row for each direction of the field. An element's sites are numbered in the structure's order.", "The structure's stability wasn't tested in HSE06.", "The values leave out spin–orbit coupling.", "The remaining notes are on the crystal's structure and ground state.", "Without spin–orbit coupling, a narrow gap in r²SCAN+rVV10 of a compound of Sb, Te, Hg or Tl can be too wide as well as too narrow.", "With spin–orbit coupling a gap in r²SCAN+rVV10 is usually too narrow, so it needn't be nearer the real one than the gap without."], "caution": "Some of these results are doubtful; see the notes after them.", "structure": {"cell": {"a": 5.687, "b": 7.865, "c": 8.111, "alpha": 79.79, "beta": 86.97, "gamma": 88.45}, "sites": [["Ba", "2i", 0.2344, 0.1646, 0.182], ["Si", "2i", 0.0003, 0.3271, 0.6556], ["Te", "2i", 0.2243, 0.608, 0.615], ["Te", "2i", 0.2399, 0.7026, 0.0779], ["Te", "2i", 0.2644, 0.0784, 0.6337]], "relaxed_in": "r²SCAN+rVV10", "starting_structure": "a calculated one from the Alexandria database"}, "values": {"electronic_permittivity": 7.28, "refractive_index": 2.7, "principal_refractive_indices": [2.51, 2.755, 2.822], "birefringence": 0.312, "reflectance_below_the_gap": 0.211, "electronic_polarisability_Å3_per_formula_unit": 28.8, "electronic_permittivity_tensor": [[6.54, -0.26, -0.45], [-0.26, 7.91, -0.06], [-0.45, -0.06, 7.4]], "born_charges_e": [{"site": "Ba", "mean": 2.93, "tensor": [[2.98, 0.09, 0.02], [-0.12, 2.77, -0.1], [-0.06, -0.14, 3.05]]}, {"site": "Si", "mean": 2.23, "tensor": [[1.34, -0.78, -0.39], [-0.67, 2.58, -0.67], [-0.53, -0.58, 2.75]]}, {"site": "Te1", "mean": -1.09, "tensor": [[-0.58, 0.05, -0.35], [-0.32, -1.23, 0.42], [-0.4, 0.38, -1.45]]}, {"site": "Te2", "mean": -2.07, "tensor": [[-1.89, 0.17, 0.68], [0.16, -1.59, 0.12], [0.9, 0.06, -2.73]]}, {"site": "Te3", "mean": -2.0, "tensor": [[-1.85, 0.47, 0.05], [0.94, -2.53, 0.24], [0.1, 0.29, -1.62]]}]}, "ground_state": {"method": "r²SCAN+rVV10", "program": "dft", "energy_above_hull_meV_per_atom": 65, "magnetic_order": "none"}, "notes_on_the_results": {"notes": ["Those differ slightly, which adds to the error of any difference between the runs, and can by itself fail a check.", "The field's first k-mesh was too coarse, so HSE06's response is from a finer one.", "Where the gap without exact exchange is narrow or closed, as it is here, HSE06's electronic permittivity can be far off."]}, "run_times": {"this_property": ["HSE06 single point (10 atoms, 24 k-points): 21 s on 16 vCPUs (AMD EPYC).", "HSE06 DFPT permittivity and Born charges with their ground state (10 atoms, 24 k-points): 15 min on 32 vCPUs (AMD EPYC).", "r²SCAN DFPT permittivity and Born charges with their ground state (10 atoms, 24 k-points): 83 s on 16 vCPUs (AMD EPYC).", "r²SCAN DFPT permittivity and Born charges with their ground state (10 atoms, 64 k-points, further k-points of its own for the field's response): 1.9 min on 16 vCPUs (AMD EPYC).", "HSE06 DFPT permittivity and Born charges with their ground state (10 atoms, 90 k-points, further k-points of its own for the field's response): 8.0 min on 32 vCPUs (AMD EPYC).", "Together these used 13 vCPU-hours."]}}